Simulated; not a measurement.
{"formula": "LaNi5P3", "space_group": "Cmcm", "property": "plasma frequency and Fermi velocity", "method": {"name": "r²SCAN", "program": "The DFT code and BoltzTraP2 26.3.1", "known_error": "In our tests on 28 metals, its plasma frequencies missed the measured ones by 13% in the median and were mostly too high, most of all in the magnets Fe and FeSn, at 1.7 and 2.6 times the measured."}, "notes": ["BoltzTraP2 interpolated the bands from 165 irreducible k-points. The sums over the Fermi surface are at 300 K, without spin–orbit coupling. The plasma frequency is Drude's, unscreened. All electrons are taken to have one mean free path λ, which isn't calculated. Correlations that make electrons heavier are left out."], "structure": {"cell": {"a": 3.617, "b": 11.627, "c": 11.446}, "sites": [["La", "4c", 0, 0.1632, 0.25], ["Ni", "4a", 0, 0, 0], ["Ni", "8f", 0, 0.1982, 0.5682], ["Ni", "8f", 0, 0.4501, 0.1453], ["P", "4c", 0, 0.8845, 0.25], ["P", "8f", 0, 0.3815, 0.5374]], "relaxed_in": "r²SCAN", "starting_structure": "a measured one from the Crystallography Open Database"}, "values": {"plasma_frequency_eV": 2.47, "rms_fermi_velocity_1e5_m_per_s": 2.18, "resistivity_times_mean_free_path_1e-16_ohm_m2": 19.4, "lowest_plasma_frequency_eV": 2.08, "highest_plasma_frequency_eV": 2.92, "resistivity_times_mean_free_path_along_best_axis_1e-16_ohm_m2": 14.8, "resistivity_times_mean_free_path_along_worst_axis_1e-16_ohm_m2": 24.3}, "ground_state": {"method": "r²SCAN", "program": "dft", "energy_above_hull_meV_per_atom": 0, "magnetic_order": "none"}, "notes_on_the_results": {"notes": ["The plasma frequency is 2.92 eV along a, 2.32 along b and 2.08 along c, with a root mean square of 2.47. On their own k-mesh, these sums have 0.65 states per eV and atom at the Fermi level.", "The resistivity times λ is 14.8 × 10⁻¹⁶ Ω m² along a, 22.0 along b and 24.3 along c, with a harmonic mean of 19.4."]}, "run_times": {"this_property": ["r²SCAN single point with band energies, 3 runs (18 atoms, 192 k-points): from 20 s (bands at 68 k-points) to 50 s (bands at 320 k-points) on 16 vCPUs (AMD EPYC), summing to 1.7 min.", "BoltzTraP2, band interpolation and Boltzmann transport, 2 runs (18 atoms): 3 s (8 bands, 68 irreducible k-points) and 4 s (9 bands, 165 irreducible k-points) on 4 vCPUs.", "Together these used 27 vCPU-minutes."]}}